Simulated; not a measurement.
{"title": "Cu dissolved in RhAl", "series": ["Cu in intermetallic compounds, on a host atom's site", "Guests in RhAl, on the Al site", "Guests in RhAl, on the Rh site"], "method": "Plane-wave PAW DFT in our DFT code, in a neutral periodic cell of the ideal crystal, of fixed size, at 0 K, with no zero-point energy or spin–orbit coupling. The learned potential PET-OMat-S 1.0 proposed starting structures, and gives none of the values. r²SCAN relaxed them with quicker settings: a 2×2×2 k-mesh, a smearing of 0.2 eV, coarser grids, larger cores for a host's late metals, and plane waves that fade out around 390 eV. r²SCAN's energies are single points at those structures, on a 8×8×8 mesh (interpolated from a coarser one) with that cutoff at 450 eV and a search for lower electronic and magnetic states, and are extrapolated from a smearing of 0.1 eV to none. PBEsol, RPBE and optB86b-vdW gave single points on the coarse mesh, with spin only where r²SCAN has moments and with those structures stretched to each one's own lattice, and take r²SCAN's correction for the mesh.", "definitions": "A solution energy is that of putting one guest atom in the crystal, and is positive where that costs energy. The guest comes from face-centred cubic Cu. A removed host atom goes to a reservoir at either of two limits. Each is where the host meets that pure element (face-centred cubic Rh; face-centred cubic Al) or, if that comes first, where the other element's vacancies cost nothing. Each method has its own limits, which are named as in r²SCAN. These are outer bounds, which ignore antisites, the host's other compounds and any that the guest would form. A relaxation volume is by how much the defect would swell a free crystal, from the cell's pressure. The strain energy is roughly what that swelling would take off the solution energy, and hasn't been taken off. A route's highest saddle includes the making of any vacancy, and so is its activation energy in equilibrium, along its easiest direction. Routes and sites that aren't listed aren't compared, and may be lower.", "known_errors": "These solution energies haven't been checked against measurements. In compounds, activation energies were on average 51% off the measured ones, and 9 of 10 were too high. That misses our mark for the values. In tests, a final mesh 1.6 times as dense moved 9 solution energies by 0.03 eV on average (0.9% of their size, and 0.06 eV at most). Cells of twice the size moved 15 solution energies by 0.05 eV on average (1.4% of their size, and 0.19 eV at most). VASP in our DFT code's place moved 9 solution energies by 0.01 eV on average (0.3% of their size, and 0.03 eV at most).", "doubts": ["Some of these results are doubtful; see the notes after them."], "host": {"name": "RhAl", "structure": "CsCl type", "space_group": "Pm-3m (221)", "r²SCAN lattice constants, Å": [2.979, 2.979, 2.979], "r²SCAN bulk modulus, GPa": 213, "supercell": "108 sites, at least 12.64 Å from their images", "formation energy, eV per atom": {"r²SCAN": -1.16, "PBEsol": -1.09, "RPBE": -1.06, "optB86b-vdW": -1.07}, "r²SCAN mean Bader charges, e": {"Rh": -2.15, "Al": 2.15}, "r²SCAN chemical potentials, in eV from the pure elements'": {"Rh-rich (where Al vacancies cost nothing)": {"Rh": -0.2, "Al": -2.13}, "Al-rich (where Rh vacancies cost nothing)": {"Rh": -1.98, "Al": -0.34}}}, "sites": {"on the Rh site": {"solution energy, eV": {"against pure Rh": {"r²SCAN": 2.16, "PBEsol": 2.02, "RPBE": 1.99, "optB86b-vdW": 2.02}, "Rh-rich (where Al vacancies cost nothing)": {"r²SCAN": 1.95, "PBEsol": 2.02, "RPBE": 1.75, "optB86b-vdW": 1.9}, "Al-rich (where Rh vacancies cost nothing)": {"r²SCAN": 0.17, "PBEsol": 0.08, "RPBE": 0.16, "optB86b-vdW": 0.17}}, "agreement": "r²SCAN, PBEsol, RPBE and optB86b-vdW put its value against pure Rh from 1.99 to 2.16 eV, a spread of 8% of r²SCAN's value.", "in r²SCAN": {"guest's nearest atoms' distances, Å": {"Al": [2.56, 2.56, 2.56, 2.56, 2.56, 2.56, 2.57, 2.57], "Rh": [2.98, 2.98, 2.98, 2.99, 2.99, 2.99]}, "guest's Bader charge, e": -0.9, "guest's Bader volume, Å³": 15.3, "guest's moment, μB": 0.0, "relaxation volume, Å³": -0.1, "those distances in the perfect crystal, Å": {"Al": [2.58, 2.58, 2.58, 2.58, 2.58, 2.58, 2.58, 2.58], "Rh": [2.98, 2.98, 2.98, 2.98, 2.98, 2.98]}, "guest's distance from the site, Å": 0.0, "largest move of a host atom, Å": 0.02, "strain energy of the fixed cell, eV": 0.0, "atoms around the guest (x y z from it, Å)": "Al -1.48 1.48 -1.48; Al -1.48 -1.48 -1.48; Al 1.48 1.48 -1.48; Al 1.48 -1.48 -1.48; Al -1.48 1.48 1.48; Al -1.48 -1.48 1.48; Al 1.48 1.48 1.48; Al 1.48 -1.48 1.48; Rh 0.00 0.00 -2.98; Rh 0.00 0.00 2.98; Rh 0.00 2.98 0.00; Rh -2.99 0.00 0.00; Rh 2.99 0.00 0.00; Rh 0.00 -2.99 0.00"}}, "on the Al site": {"solution energy, eV": {"against pure Al": {"r²SCAN": 1.45, "PBEsol": 1.4, "RPBE": 1.3, "optB86b-vdW": 1.31}, "Rh-rich (where Al vacancies cost nothing)": {"r²SCAN": -0.68, "PBEsol": -0.77, "RPBE": -0.59, "optB86b-vdW": -0.71}, "Al-rich (where Rh vacancies cost nothing)": {"r²SCAN": 1.1, "PBEsol": 1.16, "RPBE": 1.0, "optB86b-vdW": 1.02}}, "agreement": "r²SCAN, PBEsol, RPBE and optB86b-vdW put its value against pure Al from 1.30 to 1.45 eV, a spread of 10% of r²SCAN's value.", "in r²SCAN": {"guest's nearest atoms' distances, Å": {"Rh": [2.61, 2.61, 2.61, 2.61, 2.61, 2.61, 2.61, 2.61], "Al": [2.94, 2.94, 2.94, 2.94, 2.94, 2.94]}, "guest's Bader charge, e": 0.14, "guest's Bader volume, Å³": 10.8, "guest's moment, μB": 0.0, "relaxation volume, Å³": -1.6, "those distances in the perfect crystal, Å": {"Rh": [2.58, 2.58, 2.58, 2.58, 2.58, 2.58, 2.58, 2.58], "Al": [2.98, 2.98, 2.98, 2.98, 2.98, 2.98]}, "guest's distance from the site, Å": 0.0, "largest move of a host atom, Å": 0.04, "strain energy of the fixed cell, eV": 0.0, "atoms around the guest (x y z from it, Å)": "Rh -1.51 1.51 1.51; Rh -1.51 -1.51 1.51; Rh 1.51 1.51 -1.51; Rh -1.51 1.51 -1.51; Rh 1.51 -1.51 -1.51; Rh -1.51 -1.51 -1.51; Rh 1.51 1.51 1.51; Rh 1.51 -1.51 1.51; Al 2.94 0.00 0.00; Al 0.00 0.00 2.94; Al 0.00 -2.94 0.00; Al 0.00 2.94 0.00; Al 0.00 0.00 -2.94; Al -2.94 0.00 0.00"}}}, "compared": {"Rh-rich (where Al vacancies cost nothing)": {"lowest of these sites": {"r²SCAN": "Al site", "PBEsol": "Al site", "RPBE": "Al site", "optB86b-vdW": "Al site"}, "each route's highest saddle over the guest on its lowest site, eV": {"by Rh vacancies": {"r²SCAN": 7.88, "PBEsol": 8.12, "RPBE": 6.98, "optB86b-vdW": 7.56}, "by Al vacancies": {"r²SCAN": 2.52, "PBEsol": 2.57, "RPBE": 2.27, "optB86b-vdW": 2.37}}, "lowest of these routes": {"r²SCAN": "by Al vacancies", "PBEsol": "by Al vacancies", "RPBE": "by Al vacancies", "optB86b-vdW": "by Al vacancies"}}, "Al-rich (where Rh vacancies cost nothing)": {"lowest of these sites": {"r²SCAN": "Rh site", "PBEsol": "Rh site", "RPBE": "Rh site", "optB86b-vdW": "Rh site"}, "each route's highest saddle over the guest on its lowest site, or in a pair with a vacancy where that lies lower, eV": {"by Rh vacancies": {"r²SCAN": 3.54, "PBEsol": 3.46, "RPBE": 3.12, "optB86b-vdW": 3.28}, "by Al vacancies": {"r²SCAN": 5.3, "PBEsol": 5.65, "RPBE": 4.75, "optB86b-vdW": 5.01}}, "such a pair's depth under the lowest site, with its vacancy paid for and with no clusters, eV": {"on Rh sites": {"r²SCAN": 0.07, "PBEsol": 0.07, "RPBE": 0.07, "optB86b-vdW": 0.07}}, "lowest of these routes": {"r²SCAN": "by Rh vacancies", "PBEsol": "by Rh vacancies", "RPBE": "by Rh vacancies", "optB86b-vdW": "by Rh vacancies"}}}, "notes_on_the_results": {"doubts": ["The route by Rh vacancies has doubts, which its own record lists."]}, "run_times": ["r²SCAN relaxation of the perfect supercell, in our DFT code (108 atoms): 87 s on 16 vCPUs (AMD EPYC).", "r²SCAN single points at the full cutoff, on the fine mesh with a search for lower electronic states, and on the coarse mesh, in our DFT code, 3 runs (108 atoms): 44 to 51 s each on one H100.", "single points in PBEsol, RPBE, optB86b-vdW, in our DFT code, 3 runs (108 atoms): 10 to 14 s each on one H100.", "relaxations of a reference crystal or molecule in each functional, in our DFT code, 8 runs (1 to 2 atoms): 5 to 16 s each on 8 vCPUs (AMD EPYC).", "a search for single sites' forms with the learned potential PET-OMat-S 1.0, which only proposes structures, 2 runs (108 atoms): 36 to 49 s each on 4 vCPUs (AMD EPYC).", "r²SCAN relaxations of one site, in our DFT code, 2 runs (108 atoms): 30 to 49 s each on 8 vCPUs (AMD EPYC)."]}